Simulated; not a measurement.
{"material": "amorphous SiO₂/largely crystalline HfO₂ with an oxide layer of 75% Ge and 25% Al", "family": "dipole layers between amorphous silica and largely crystalline hafnia", "design": {"dopant": "Ge", "codopant": "Al", "share": 25}, "added_cations_1e14_per_cm2": {"Al": 1.81, "Ge": 5.44}, "method": "Learned potentials made this structure. NEP89 quenched the two films, and PET-MAD relaxed them, and then, with every mass set to 25 u, melted the middle of the stack at 5000 K, held it at 3200 K for 4.5 ps, cooled it to 1400 K in 9 ps and then to 100 K, and relaxed it. r²SCAN at 500 eV (PAW, Γ point, dipole correction) then relaxed it for up to 12 steps, towards 0.12 eV/Å. Atoms tagged 0 stayed where the potentials put them, and those tagged 2 moved as one body. The undoped stacks' and crystalline oxides' values were calculated beforehand in the DFT code, with the same PAW files. A threshold shift is the vacuum step of a blank, which is the same stack with a layer of HfO₂, less this stack's.", "check_against_measurements": "This method missed its check: for six elements, differences between mean shifts were 0.32 V off, where 0.25 was allowed and predicting no change gives 0.44. That supports a large change's direction, and not its size. The other quantities are unchecked. Measured with Al alone, in other stacks: +40 mV for each 10¹⁴/cm² (Suarez-Segovia et al., IEEE Electron Device Letters), and +0.12 V for 0.56 nm of its oxide (Zheng et al., IEEE Transactions on Electron Devices, 2022). No measured shift was compared for Ge.", "limits": "There is no silicon channel, gate metal or fixed charge, and the layer was put at the interface by hand. The potentials have no explicit long-range electrostatics. PET-MAD's energies favour large dipoles more than r²SCAN's do, so it probably exaggerates differences between layers. The slab's free faces can set its gap. The melt's height is fixed by an assumed volume for each oxide, which the added thickness mostly repeats.", "note": "This is one small glass. Its step scatters from glass to glass by 0.6 to 1.2 V, depending on the layer, so only the mean of many is a prediction. A state's shares are as the DFT code divides it among the atoms, and another division would give other shares.", "zero_of_the_shifts": "The blank only adds HfO₂ to HfO₂, which should shift nothing, yet its vacuum step lies 0.26 ± 0.05 V from that of the stack with no layer, for an unknown cause. So the zero of these shifts is unsure by about that much, and those from the blank were mostly more negative than the measured ones.", "threshold_shift_of_all_cells_V": {"mean": 0.017, "standard_error": 0.077, "cells": 126, "mean_from_the_stack_with_no_layer": 0.277}, "r2SCAN": {"vacuum_step_hafnia_less_silica_eV": -0.698, "slab_gap_eV": 4.126, "highest_filled_state_shares": {"Si": 0.0, "O": 0.95, "Hf": 0.02, "Ge": 0.01, "Al": 0.01}, "lowest_empty_state_shares": {"Si": 0.05, "O": 0.58, "Hf": 0.19, "Ge": 0.17, "Al": 0.01}, "threshold_shift_V": -0.811, "largest_force_left_eV_per_angstrom": 0.192, "dopants": {"Al": {"effective_coordination_number": 4.21, "oxygen_bond_angstrom": 1.782, "share_of_its_oxygens_on_Si": 0.11, "share_of_its_oxygens_on_Hf": 0.89}, "Ge": {"effective_coordination_number": 4.06, "oxygen_bond_angstrom": 1.765, "share_of_its_oxygens_on_Si": 0.26, "share_of_its_oxygens_on_Hf": 0.74}}, "Si_O_Si_bridges": 44, "oxygens_on_one_Si": 8, "O_O_bonds": 0}, "structure_from_the_learned_potentials": {"cell_angstrom": [10.5, 10.5, 29.0], "elements": "Si O O O O O O Si O Si O O Si O Si Si O O O O O O O Si O Si Si Si O Si O O Si O Si O O O Si Si O O O O O O Si Si O O O O O O Si Si O O O O O Si Si O O O O Si O Si O Si O Hf Hf O Hf Hf Hf O O Hf Hf O O Hf Hf O Hf O O O O O O O Hf O Hf Hf O O O Hf O O O O O O Hf O O Hf O O O Hf O O O Hf O O O Hf O Hf O O O O O O O Hf Hf O Hf Hf O O O O O Ge O O O O O Al Ge O Ge Ge O Ge O O Ge O O O O O Al", "tags": "00010101010100010110011010101001110000010110100111100011001011001011111012222121222122121121212221111221221122111111122222211221112121211221211111111111111111111111111", "positions_angstrom": [[4.192, 7.309, 6.259], [10.113, 2.678, 6.935], [5.676, 0.878, 5.137], [0.486, 3.858, 12.66], [7.445, 2.252, 6.642], [3.212, 4.555, 12.081], [2.158, 2.069, 6.413], [6.608, 8.026, 11.515], [2.629, 6.923, 6.031], [9.648, 4.48, 13.354], [1.363, 6.406, 8.359], [1.294, 5.491, 10.71], [7.486, 5.762, 8.593], [6.693, 7.176, 8.48], [5.198, 10.013, 5.956], [8.195, 0.318, 9.762], [8.448, 8.192, 6.392], [7.648, 5.235, 10.094], [6.624, 6.567, 12.234], [10.499, 6.681, 5.992], [5.989, 3.708, 5.269], [3.993, 3.31, 9.848], [2.582, 7.94, 10.39], [3.377, 1.341, 7.209], [4.086, 10.192, 11.363], [1.363, 6.176, 6.732], [8.671, 2.551, 15.613], [5.959, 2.256, 6.019], [6.409, 9.357, 12.404], [1.162, 3.162, 7.095], [6.44, 9.789, 6.977], [7.6, 1.726, 14.684], [1.333, 6.947, 9.921], [9.299, 10.313, 10.875], [8.837, 1.728, 7.24], [5.156, 6.067, 5.899], [8.263, 9.516, 8.795], [6.666, 4.734, 7.639], [5.213, 7.354, 9.097], [7.12, 5.128, 11.622], [4.788, 8.552, 5.353], [5.764, 4.245, 11.585], [4.631, 5.907, 9.84], [4.737, 2.256, 7.119], [6.674, 0.475, 10.355], [1.644, 3.34, 8.65], [6.424, 5.077, 6.045], [5.678, 0.128, 11.641], [4.562, 6.088, 14.67], [2.432, 2.74, 14.843], [8.286, 4.417, 12.465], [8.926, 6.031, 7.91], [8.643, 1.626, 8.847], [3.774, 10.405, 6.625], [4.419, 4.577, 10.771], [9.419, 8.693, 11.18], [4.245, 7.67, 7.856], [7.83, 5.786, 5.544], [5.458, 8.28, 10.364], [1.404, 4.589, 6.408], [9.833, 0.166, 18.281], [3.169, 8.826, 11.682], [8.938, 6.659, 6.399], [8.978, 0.225, 6.627], [9.375, 3.725, 14.727], [2.813, 1.052, 8.706], [0.04, 7.841, 10.357], [2.616, 2.462, 9.576], [1.825, 2.634, 10.98], [1.614, 4.152, 11.566], [8.026, 7.992, 10.767], [8.029, 9.513, 7.185], [1.275, 1.567, 19.738], [9.64, 1.557, 23.437], [4.392, 9.39, 22.336], [0.893, 7.952, 23.86], [6.141, 1.555, 23.437], [9.822, 9.766, 16.532], [9.64, 6.806, 23.436], [4.625, 9.566, 20.081], [2.642, 8.274, 22.043], [7.89, 9.393, 22.339], [2.641, 6.803, 23.433], [2.774, 8.3, 19.016], [0.888, 5.511, 23.802], [0.891, 4.14, 22.334], [6.711, 7.81, 16.518], [7.886, 5.513, 23.809], [2.522, 10.404, 19.519], [0.795, 9.616, 20.278], [7.892, 2.706, 23.863], [8.233, 9.597, 20.215], [6.141, 3.026, 22.047], [0.17, 8.23, 15.003], [7.892, 7.955, 23.863], [4.39, 7.952, 23.861], [7.889, 4.143, 22.337], [9.937, 1.628, 16.084], [9.75, 8.434, 19.46], [5.722, 0.783, 19.65], [2.676, 5.407, 18.642], [2.641, 3.023, 22.042], [4.389, 2.702, 23.861], [4.342, 10.107, 16.408], [7.886, 0.264, 23.811], [9.629, 0.304, 21.852], [4.864, 8.462, 17.364], [8.707, 6.807, 19.329], [0.893, 2.702, 23.861], [2.636, 0.299, 21.85], [1.53, 1.758, 16.181], [2.625, 0.369, 17.377], [7.929, 9.285, 16.692], [2.602, 3.221, 19.588], [10.46, 8.341, 17.614], [5.546, 0.447, 17.774], [1.963, 3.215, 17.596], [0.891, 9.39, 22.335], [9.64, 8.278, 22.048], [6.136, 0.303, 21.851], [0.888, 0.261, 23.804], [4.391, 4.141, 22.334], [2.637, 5.549, 21.85], [9.507, 3.08, 19.018], [0.0, 5.314, 17.685], [6.141, 6.804, 23.436], [6.135, 5.552, 21.849], [5.901, 5.323, 19.714], [4.284, 6.765, 20.218], [8.012, 7.032, 15.108], [4.391, 0.261, 23.807], [7.579, 1.648, 19.601], [6.142, 8.277, 22.048], [0.997, 4.17, 20.31], [9.628, 5.553, 21.85], [3.578, 4.444, 14.373], [9.822, 5.212, 19.606], [9.64, 3.028, 22.048], [2.641, 1.554, 23.434], [9.705, 1.172, 19.892], [4.39, 5.51, 23.806], [1.814, 9.268, 12.562], [7.822, 4.475, 20.16], [10.122, 6.005, 13.495], [9.433, 8.576, 12.8], [2.475, 6.724, 19.911], [6.069, 3.735, 18.518], [0.995, 0.038, 15.147], [5.637, 8.675, 15.091], [3.052, 8.716, 15.085], [2.246, 5.299, 15.691], [4.665, 8.032, 19.026], [5.902, 1.889, 14.225], [6.154, 6.847, 18.438], [9.36, 7.415, 14.124], [7.728, 3.156, 18.625], [5.75, 1.458, 12.53], [1.56, 9.141, 14.294], [7.893, 3.151, 16.86], [4.286, 4.144, 20.296], [1.615, 4.999, 17.242], [0.725, 6.845, 20.101], [3.873, 1.557, 19.714], [5.27, 3.481, 14.454], [4.785, 0.849, 15.008], [4.013, 7.841, 12.612], [4.382, 7.748, 14.304]]}, "structure_after_r2SCAN": {"cell_angstrom": [10.5, 10.5, 29.0], "elements": "Si O O O O O O Si O Si O O Si O Si Si O O O O O O O Si O Si Si Si O Si O O Si O Si O O O Si Si O O O O O O Si Si O O O O O O Si Si O O O O O Si Si O O O O Si O Si O Si O Hf Hf O Hf Hf Hf O O Hf Hf O O Hf Hf O Hf O O O O O O O Hf O Hf Hf O O O Hf O O O O O O Hf O O Hf O O O Hf O O O Hf O O O Hf O Hf O O O O O O O Hf Hf O Hf Hf O O O O O Ge O O O O O Al Ge O Ge Ge O Ge O O Ge O O O O O Al", "tags": "00010101010100010110011010101001110000010110100111100011001011001011111012222121222122121121212221111221221122111111122222211221112121211221211111111111111111111111111", "positions_angstrom": [[4.192, 7.309, 6.259], [10.113, 2.678, 6.935], [5.676, 0.878, 5.137], [0.59, 3.943, 12.716], [7.445, 2.252, 6.642], [3.31, 4.566, 12.066], [2.158, 2.069, 6.413], [6.685, 8.046, 11.508], [2.629, 6.923, 6.031], [9.744, 4.675, 13.289], [1.363, 6.406, 8.359], [1.389, 5.513, 10.712], [7.486, 5.762, 8.593], [6.693, 7.176, 8.48], [5.198, 10.013, 5.956], [8.225, 0.322, 9.75], [8.448, 8.192, 6.392], [7.694, 5.247, 10.078], [6.68, 6.578, 12.209], [10.499, 6.681, 5.992], [5.989, 3.708, 5.269], [4.014, 3.32, 9.819], [2.682, 7.933, 10.416], [3.377, 1.341, 7.209], [4.181, 10.205, 11.353], [1.363, 6.176, 6.732], [8.987, 2.766, 15.438], [5.959, 2.256, 6.019], [6.497, 9.389, 12.381], [1.162, 3.162, 7.095], [6.44, 9.789, 6.977], [7.972, 1.994, 14.398], [1.406, 6.969, 9.931], [9.374, 10.365, 10.819], [8.837, 1.728, 7.24], [5.156, 6.067, 5.899], [8.263, 9.516, 8.795], [6.666, 4.734, 7.639], [5.213, 7.354, 9.097], [7.184, 5.142, 11.609], [4.788, 8.552, 5.353], [5.838, 4.242, 11.528], [4.654, 5.907, 9.821], [4.737, 2.256, 7.119], [6.708, 0.471, 10.311], [1.644, 3.34, 8.65], [6.424, 5.077, 6.045], [5.762, 0.157, 11.627], [4.78, 6.126, 14.676], [2.825, 2.753, 14.953], [8.392, 4.457, 12.408], [8.926, 6.031, 7.91], [8.643, 1.626, 8.847], [3.774, 10.405, 6.625], [4.477, 4.573, 10.748], [9.527, 8.77, 11.196], [4.245, 7.67, 7.856], [7.83, 5.786, 5.544], [5.53, 8.278, 10.352], [1.404, 4.589, 6.408], [10.647, 0.669, 17.918], [3.304, 8.823, 11.703], [8.938, 6.659, 6.399], [8.978, 0.225, 6.627], [9.424, 4.195, 14.769], [2.813, 1.052, 8.706], [0.144, 7.902, 10.375], [2.63, 2.474, 9.578], [1.865, 2.666, 10.994], [1.699, 4.186, 11.591], [8.145, 8.017, 10.836], [8.029, 9.513, 7.185], [1.796, 1.726, 19.787], [10.174, 1.733, 23.427], [4.927, 9.566, 22.326], [1.428, 8.127, 23.85], [6.675, 1.731, 23.428], [10.197, 9.845, 16.546], [10.174, 6.982, 23.426], [5.153, 9.717, 20.071], [3.176, 8.45, 22.034], [8.424, 9.569, 22.329], [3.176, 6.979, 23.423], [3.256, 8.428, 19.058], [1.422, 5.687, 23.793], [1.426, 4.316, 22.324], [7.09, 7.937, 16.503], [8.42, 5.689, 23.799], [3.01, 10.569, 19.489], [1.241, 9.816, 20.224], [8.426, 2.882, 23.853], [8.916, 9.799, 20.089], [6.676, 3.202, 22.038], [0.466, 8.266, 14.993], [8.427, 8.131, 23.854], [4.925, 8.128, 23.852], [8.424, 4.319, 22.327], [10.361, 1.972, 15.666], [10.264, 8.376, 19.609], [6.197, 0.945, 19.596], [3.164, 5.552, 18.596], [3.176, 3.199, 22.032], [4.923, 2.878, 23.852], [4.744, 10.254, 16.389], [8.421, 0.44, 23.802], [10.164, 0.48, 21.842], [5.305, 8.659, 17.386], [9.102, 6.841, 19.508], [1.428, 2.878, 23.851], [3.171, 0.475, 21.841], [1.794, 1.855, 16.28], [3.082, 0.493, 17.414], [8.281, 9.452, 16.667], [3.117, 3.372, 19.589], [10.762, 8.495, 17.725], [5.955, 0.623, 17.745], [2.349, 3.353, 17.637], [1.426, 9.566, 22.325], [10.174, 8.454, 22.038], [6.671, 0.479, 21.842], [1.422, 0.437, 23.794], [4.925, 4.317, 22.325], [3.172, 5.725, 21.84], [10.0, 3.198, 18.951], [0.425, 5.512, 17.747], [6.676, 6.98, 23.426], [6.67, 5.728, 21.84], [6.458, 5.484, 19.706], [4.814, 6.901, 20.207], [8.347, 7.13, 15.097], [4.926, 0.437, 23.797], [8.104, 1.697, 19.516], [6.676, 8.453, 22.038], [1.511, 4.32, 20.304], [10.163, 5.729, 21.841], [3.816, 4.481, 14.345], [10.285, 5.238, 19.641], [10.175, 3.204, 22.038], [3.176, 1.73, 23.425], [10.25, 1.188, 19.767], [4.925, 5.686, 23.796], [1.994, 9.296, 12.616], [8.324, 4.512, 20.204], [10.217, 6.208, 13.185], [9.601, 8.8, 12.817], [3.003, 6.829, 19.917], [6.615, 3.908, 18.498], [1.349, 0.066, 15.279], [5.952, 8.702, 15.062], [3.388, 8.804, 15.112], [2.468, 5.355, 15.643], [5.132, 8.182, 19.028], [6.242, 2.037, 14.097], [6.621, 6.983, 18.379], [9.626, 7.566, 14.059], [8.228, 3.208, 18.566], [5.876, 1.517, 12.456], [1.877, 9.2, 14.361], [8.231, 2.978, 16.821], [4.827, 4.31, 20.275], [2.014, 5.116, 17.263], [1.255, 6.942, 20.143], [4.366, 1.719, 19.693], [5.56, 3.601, 14.319], [5.295, 0.94, 14.998], [4.172, 7.86, 12.637], [4.662, 7.787, 14.321]]}, "run_times": ["melt and quench of 2 cells with the learned potential PET-MAD, 64 runs (167 atoms): 1,915 to 5,042 s each on 4 vCPUs (AMD EPYC, Intel Xeon).", "r²SCAN relaxation, 128 runs (167 atoms): 102 to 1,306 s each on 16 vCPUs (AMD EPYC, Intel Xeon).", "HSE06 single point, 4 runs (167 atoms): 376 to 426 s each on 16 vCPUs (AMD EPYC)."]}